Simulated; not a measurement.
{"formula": "La2Mg3Pt2Al", "space_group": "Cm", "property": "Bader charges", "method": {"name": "r²SCAN, with Bader's analysis of the density", "program": "our DFT code", "known_error": "In our tests on over 100 crystals, our DFT code's and VASP's mean charges of an element differed by 0.01 e in the median, and by about 0.3 e at most, in perchlorates, where our DFT code's match a calculation with all the electrons."}, "notes": ["Sites are numbered by element in the order of the structure's list, and are given only where an element's atoms differ by 0.05 e or more.", "A Bader charge is not an oxidation state: in a salt it's usually smaller, and in an alloy it also counts how the atoms share the space.", "Our own script averages the atoms' charges, and gives any maximum of the density on a bond between two like atoms of a non-metal or metalloid to those atoms.", "Electrons between the atoms, as in an electride, count as an atom's unless the density has a maximum there.", "The values leave out spin–orbit coupling."], "structure": {"cell": {"a": 10.387, "b": 4.385, "c": 7.976, "beta": 90.7}, "sites": [["La", "2a", 0, 0, 0], ["La", "2a", 0.1193, 0, 0.5146], ["Mg", "2a", 0.401, 0, 0.3057], ["Mg", "2a", 0.4039, 0, 0.6967], ["Mg", "2a", 0.7156, 0, 0.1952], ["Pt", "2a", 0.2756, 0, 0.987], ["Pt", "2a", 0.8311, 0, 0.5143], ["Al", "2a", 0.7186, 0, 0.8099]], "relaxed_in": "r²SCAN", "starting_structure": "a calculated one from the Open Quantum Materials Database"}, "values": {"mean_charges_e": {"La": 1.27, "Mg": 1.15, "Pt": -3.29, "Al": 0.58}, "charges_of_unlike_sites_e": {"Mg1": 1.05, "Mg2": 1.38, "Mg3": 1.02, "Pt1": -3.23, "Pt2": -3.34}, "mean_basin_volumes_Å3": {"La": 25.1, "Mg": 10.7, "Pt": 40.5, "Al": 18.3}}, "ground_state": {"method": "r²SCAN", "program": "our DFT code", "energy_above_hull_meV_per_atom": 9, "magnetic_order": "none"}, "run_times": {"this_property": ["Our DFT code, r²SCAN single point with Bader charges (8 atoms, 540 k-points): 20 s on 16 vCPUs (AMD EPYC)."]}}